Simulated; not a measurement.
{"formula": "Ni7Sn2SiP2", "space_group": "I4/mmm", "property": "optical response and colour of a metal", "method": {"name": "r²SCAN", "program": "dft", "known_error": "In our tests on 21 metals, its reflectance near 633 nm missed the measured one by 4 percentage points in the median, but by 19 to 28 in copper, TiN and AuAl₂, and in an earlier test by 38 in VN."}, "notes": ["The spectrum is that of independent particles, without local fields or spin–orbit coupling. The free electrons' damping isn't calculated, but taken as 0.1 eV. The transitions between bands are smeared by 0.1 eV, and their lifetimes, which would smooth peaks and dips, are left out.", "A reflectance is a flat surface's at normal incidence, and the colour is that of its mirror reflection in daylight. They and ε are means over polarisations. The film is free-standing and has that mean ε, and the sunlight is AM1.5G. The sphere is far smaller than the wavelength, and a value for a range is a mean over photon energy.", "The lowest plasmon is taken as the first energy at which ε₁ rises through zero with an ε₂ under 2, or under 5 if that zero is sharp. The strongest peak of energy loss can lie far higher. Over 8 eV ε₁ often grazes zero, so the plasmon can be many eV wide, and another zero could have counted. Its energy hasn't been tested against measurement."], "structure": {"cell": {"a": 3.511, "c": 27.652}, "sites": [["Ni", "2a", 0, 0, 0], ["Ni", "4e", 0, 0, 0.1883], ["Ni", "8g", 0, 0.5, 0.0625], ["Sn", "4e", 0, 0, 0.2891], ["Si", "2b", 0, 0, 0.5], ["P", "4e", 0, 0, 0.1102]], "relaxed_in": "r²SCAN", "starting_structure": "a calculated one from the Alexandria database"}, "values": {"unscreened_plasma_energy_of_free_electrons_eV": 4.23, "least_unscreened_plasma_energy_over_polarisations_eV": 1.79, "polarisation_of_plasmon_and_onset": "across c", "lowest_plasmon_eV": 17.9, "interband_onset_eV": null, "reflectance_percent": {"450 nm": 58, "550 nm": 64, "633 nm": 63, "650 nm": 64}, "permittivity_at_633_nm": {"ε1": -7.8, "ε2": 22}, "interband_ε2": {"0.5 eV": 48, "0.75 eV": 64, "1 eV": 48, "1.25 eV": 48, "1.5 eV": 36, "2 eV": 22, "3 eV": 11, "5 eV": 7.0}, "plasmonic_quality_−ε1/ε2_at_633_nm": 0.35, "colour_CIELAB": {"L*": 83, "a*": -3, "b*": 4, "C*": 5}, "sunlight_absorbed_by_an_opaque_piece_percent": 34, "daylight_through_a_10_nm_film_percent": 20, "width_of_hyperbolic_range_eV": 0.08, "absorption_of_a_small_sphere_in_water_um2_per_um3": {"400 to 700 nm": 16, "700 to 1350 nm": 3.5}, "mean_interband_ε2_from_800_to_2500_nm": 50}, "ground_state": {"method": "r²SCAN", "program": "dft", "energy_above_hull_meV_per_atom": 93, "magnetic_order": "none"}, "notes_on_the_results": {"notes": ["The free electrons' plasma energy is 4.23 eV (5.0 across c and 1.8 along c). The plasmon is given for light polarised across c, where the crystal conducts best. With the transitions between bands, the lowest plasmon lies at 17.90 eV, where that polarisation's ε₁ rises through zero and ε₂, with the free electrons' part, is 0.70.", "Up to 8 eV, the mean ε₂ of the transitions between bands has a local peak of 64 at 0.8 eV. For light polarised across c, the ε₂ of the transitions between bands is already over 1 at 0.3 eV, the lowest energy that is looked at, so no onset is given. A clear window, in which it stays under 1 just above the plasmon, is looked for only where the plasmon lies under 5 eV.", "The absorption of a small sphere of it in water has no strong, clear peak between 0.5 and 5 eV, but rises to 79 μm² per μm³ by 5 eV. The sphere's plasmon needs ε₁ near −3.5 and a small ε₂.", "From 0.38 eV to 0.46 eV the crystal is hyperbolic: ε₁ is negative for one polarisation and positive for another, and in both larger in size than ε₂. The loss matters least at 0.44 eV, where ε is −87 + 77i across c and 51 + 47i along c. Its lower end is set by the positive ε₁, and just beyond it ε is 45 + 46i along c. Its upper end is set by the negative ε₁, and just beyond it ε is −71 + 72i across c."]}, "run_times": {"this_property": ["r²SCAN single point with independent-particle optics (12 atoms, 400 k-points, 100-point k-mesh for the optics, 175 bands, k·p interpolation between the k-points): 60 s on 4 vCPUs (AMD EPYC)."]}}